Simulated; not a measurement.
{"molecule": "BMeCl2", "what": "The cross section and rate for the ionisation of dichloro(methyl)borane by electrons, with its polarisability, in the gas", "formula": "CH3BCl2", "ligands": {"Me": "methyl"}, "about": "Each species is calculated as one molecule in vacuum, in its lowest form found. Molecules are chosen to fill series, and some have never been made.", "series": ["The ions of MMeCl2, in the gas", "The ions of BCl2X, in the gas", "The ions of BMeX2, in the gas", "The ions of BMe₃₋ₙClₙ, in the gas", "The ions of BMeClₙ, in the gas"], "method": {"structure": "The lowest form found of the neutral, a singlet, from starts that the learned potential OrbMol-v2 proposed. It was relaxed in ωB97X-D3(BJ), in PySCF.", "cross_section": "The binary-encounter-Bethe (BEB) model of Kim and Rudd (Phys. Rev. A 50, 3954), a formula with no fitted constant, on the binding and kinetic energies of Hartree–Fock orbitals from PySCF 2.15.1. Those are in def2-TZVP. The level with the largest share (94%) of the orbital that ωB97X-D3(BJ)'s ion lacks is moved to ωB97M-V's vertical ionisation energy, as is any that lies above that, and the others keep Hartree–Fock's energies, which are often too deep. The rates depend strongly on those levels, so they're rougher than the peak. It's the total over all the ions that a collision gives, but leaves out excitation followed by autoionisation. Orbitals of like energies are listed together. Atoms beyond Ne have that basis uncontracted, and SBKJC core potentials, after Huo and Kim (Chem. Phys. Lett. 319, 576). Ionisation from those cores is left out.", "on_G₀W₀'s_levels": "The same sum, on ωB97X-D3(BJ)'s orbitals in that basis, with their binding energies from PySCF's G₀W₀ (density-fitted, by analytic continuation), and with no level moved. Each estimates a band of the photoelectron spectrum, without spin–orbit coupling, though beyond about 20 eV a real band often breaks up into satellites. Levels that DFT puts deeper than 40 eV only keep DFT's energies, and are marked so. A level's make-up is Löwdin's, in the free atoms' orbitals.", "dipole_and_polarisability": "ωB97M-V without its VV10 term, in PySCF, with all electrons in x2c-TZVPPall and diffuse functions. The polarisability is the electronic part alone, from the dipole in small static fields."}, "checks_against_measurements": ["On 13 measured peak cross sections of main-group molecules (etchants, CO2 and halides of Si, Ga, Ge and Sn), BEB on Hartree–Fock's levels is off by a mean of 1.54 Å² (20.6%), and it misses the limits that were set beforehand (20% in values, 50% in their differences, and 85% of those with the right sign). Its mean signed error is -9.8%, and its largest is 3.71 Å². Its differences between related molecules are 38% off, and 10 of the 11 that are clearly not zero have the right sign. On those 13, BEB on G₀W₀'s levels is off by 22.7%, and misses the limits too. On 7 more (alcohols, oxides of nitrogen and C2H2), which are too few to judge, the two are off by 12.5% and 20.6%, or 16.1% and 19.5% with a rough value for SiMe4.", "The rates, and the cross sections away from the peak, aren't checked.", "On 240 measured photoelectron bands up to 20 eV, of 50 small closed-shell molecules with no metal (matched in order), G₀W₀ is off by a mean of 0.24 eV (1.6%) and at most 1.0 eV, which passes the limit of 3% that was set beforehand. On 58 measured first bands of closed shells, many with heavy atoms, G₀W₀ is off by a mean of 0.15 eV (1.3%) and at most 0.5 eV, which passes the limit of 3% that was set beforehand. Radicals' aren't checked.", "On 16 measured polarisabilities (of hydrides, halides, three metallocenes and OsO4), ωB97M-V is off by a mean of 0.31 Å³ (3.6%), which passes the limit of 6% that was set beforehand, as do its trends. It had no case like this one, so this counts as unchecked."], "vertical_ionisation_energy_eV": {"ωB97M-V": 11.5, "PBE0-D3(BJ)": 11.22, "r²SCAN-D4": 11.03, "B2GP-PLYP-D3(BJ)": 11.45, "CCSD(T)": 11.62}, "Hartree–Fock_orbitals_[binding_eV,kinetic_eV,electrons]": [[12.3, 25.6, 2, "moved to the ionisation energy"], [12.5, 28.0, 2], [12.7, 23.6, 2], [13.7, 22.6, 2], [14.5, 27.3, 2], [15.4, 25.5, 2], [15.8, 24.0, 2], [16.5, 24.0, 2], [18.4, 27.9, 2], [26.4, 33.2, 2], [29.9, 15.6, 2], [31.1, 16.0, 2], [209.8, 296.8, 2], [305.3, 435.8, 2]], "BEB_cross_section_Å²": {"12 eV": 0.0519, "15 eV": 0.909, "20 eV": 3.38, "30 eV": 6.95, "50 eV": 9.91, "70 eV": 10.5, "100 eV": 10.2, "200 eV": 7.94, "500 eV": 4.59, "1000 eV": 2.76}, "its_peak": {"eV": 73, "Å²": 10.5}, "BEB_rate_coefficient_for_Maxwellian_electrons_m³_per_s": {"kT = 2 eV": {"value": 1.3e-16, "with_the_methods'_highest_and_lowest_ionisation_energies": [1.2e-16, 1.4e-16]}, "kT = 3 eV": {"value": 1.4e-15, "with_the_methods'_highest_and_lowest_ionisation_energies": [1.4e-15, 1.5e-15]}, "kT = 5 eV": {"value": 1.1e-14, "with_the_methods'_highest_and_lowest_ionisation_energies": [1.1e-14, 1.2e-14]}, "kT = 10 eV": {"value": 6.7e-14, "with_the_methods'_highest_and_lowest_ionisation_energies": [6.7e-14, 6.9e-14]}}, "on_G₀W₀'s_levels": {"G₀W₀_levels_[binding_eV,kinetic_eV,electrons,make-up]": [[11.7, 25.9, 2, "98% Cl 3p"], [11.8, 28.6, 2, "72% Cl 3p, 20% C 2p"], [12.1, 24.0, 2, "100% Cl 3p"], [13.1, 23.3, 2, "70% Cl 3p"], [13.9, 27.7, 2, "44% Cl 3p, 29% C 2p"], [14.4, 25.8, 2, "40% Cl 3p, 31% C 2p"], [15.0, 23.9, 2, "48% C 2p, 27% H 1s"], [15.6, 24.2, 2, "38% Cl 3p, 30% C 2p"], [17.1, 28.3, 2, "53% Cl 3p"], [23.3, 34.0, 2, "48% C 2s, 30% H 1s"], [25.4, 15.7, 2, "79% Cl 3s, 20% B 2p"], [26.4, 16.3, 2, "71% Cl 3s"], [189.1, 296.4, 2, "99% B 1s", "DFT's"], [279.4, 435.4, 2, "99% C 1s", "DFT's"]], "BEB_cross_section_Å²": {"12 eV": 0.0442, "15 eV": 1.17, "20 eV": 3.99, "30 eV": 7.9, "50 eV": 11.0, "70 eV": 11.5, "100 eV": 11.1, "200 eV": 8.59, "500 eV": 4.93, "1000 eV": 2.96}, "its_peak": {"eV": 70, "Å²": 11.5}, "BEB_rate_coefficient_for_Maxwellian_electrons_m³_per_s": {"kT = 2 eV": 1.6e-16, "kT = 3 eV": 1.7e-15, "kT = 5 eV": 1.3e-14, "kT = 10 eV": 7.7e-14}, "agreement": "Its first level, at 11.71 eV, is 2% above ωB97M-V's vertical ionisation energy without its spin–orbit shift. Its peak is 10% above that on Hartree–Fock's levels, and its rate at kT = 3 eV is 22% above theirs."}, "in_ωB97M-V": {"dipole_moment_D": 1.4, "mean_polarisability_Å³": 8.2}, "atoms_in_ωB97X-D3(BJ)_Å": "B 0.000 0.000 0.000; C -0.818 0.498 1.228; H -0.646 -0.111 2.117; H -1.882 0.407 0.975; H -0.632 1.550 1.450; Cl 0.449 1.091 -1.296; Cl 0.461 -1.683 -0.163", "run_times": ["ωB97X-D3(BJ) relaxations of a neutral species, with its vibrations, and its single points in four functionals and with spin–orbit coupling, and its ions at that structure, its Hartree–Fock orbitals and its dipole in small fields, in PySCF (7 atoms): 262 s on 4 vCPUs (AMD EPYC).", "ωB97X-D3(BJ) single points of a neutral and its cation, with the neutral's Hartree–Fock orbitals and G0W0 levels, in PySCF (7 atoms): 37 s on 4 vCPUs (AMD EPYC)."]}